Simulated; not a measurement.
{"formula": "NiIr", "space_group": "I4_1/amd", "property": "surface energy and work function", "of": {"face": "(1 0 1)", "termination": "Ni, with Ir at 0.82 Å beneath it as cut"}, "method": {"name": "r²SCAN on a slab", "program": "dft", "known_error": "In our r²SCAN tests on four faces of Fe and Ni, work functions were 0.25 to 1.0 eV too low, and Fe's mean surface energy matched measurement; other magnets' are untested."}, "notes": ["The slab was started in the crystal's magnetic order, and no other was tried at the face.", "The surface stress is rough: in our test on one face of a metal, it went from 0.8 to 1.9 N/m with the mesh and the thickness.", "The cut breaks 39.6 Ni–Ir (2.57 to 2.61 Å), 19.8 Ni–Ni (2.61 Å) and 6.6 Ir–Ir (2.61 Å) bonds per nm², for the two new faces together.", "The slab is bare and stoichiometric. A learned potential (PET-OMat) chose its cut and starting positions, from which r²SCAN relaxed it. A reconstruction may have been missed, and no other thickness was tried.", "The values leave out spin–orbit coupling."], "caution": "The crystal's structure or ground state is in some doubt; see the notes after the results.", "values": {"surface_energy_J_per_m2": 2.67, "work_function_eV": 4.89, "tensile_surface_stress_averaged_over_directions_N_per_m": 1.9, "outer_atoms_move_out_from_slab_middle_A": {"Ni": -0.11}}, "structure": {"origin_choice": 2, "cell": {"a": 3.636, "c": 7.491}, "sites": [["Ni", "4a", 0, 0.75, 0.125], ["Ir", "4b", 0, 0.25, 0.375]], "relaxed_in": "r²SCAN", "starting_structure": "a calculated one from the Alexandria database", "slab": {"atoms": 16, "thickness_A": 13.1, "surface_cell": {"a": 3.64, "b": 4.54, "gamma": 113.6}}}, "ground_state": {"method": "r²SCAN", "program": "dft", "energy_above_hull_meV_per_atom": 0, "magnetic_order": "antiferromagnetic", "kind_of_order_is_decided_in_this_method": false}, "notes_on_the_results": {"notes": ["The remaining notes are on the crystal's structure and ground state.", "The magnetic order is undecided, since the lowest states are too close to rank with confidence. Only some starts reach its moments, and DFT often gives such a metal moments that the real one lacks, so this one's may not be real.", "The moments vanish in a run with spin–orbit coupling, so the magnetic order that is given may exist only without it."]}, "run_times": {"this_property": ["The learned potential PET-OMat, first guess at the structure, which DFT may not use (8 atoms): 10 s on 4 vCPUs (AMD EPYC).", "The learned potential PET-OMat, screening and relaxations of candidate slabs, 3 runs (at most 96 atoms): from 19 s (1 face) to 1.8 min (13 faces) on 16 vCPUs (AMD EPYC), summing to 2.9 min.", "r²SCAN relaxation in a fixed cell, 3 runs (spin-polarised, cell with vacuum): from 47 s (24 atoms, 50 k-points, 4 steps) to 2.4 min (40 atoms, 36 k-points, 4 steps) on 16 vCPUs (AMD EPYC), summing to 4.0 min.", "r²SCAN single point, 6 runs (spin-polarised): from 49 s (8 atoms, 2,160 k-points) to 3.1 min (40 atoms, 64 k-points, cell with vacuum) on 16 vCPUs (AMD EPYC), summing to 8.7 min.", "Together these used 4.2 vCPU-hours.", "These runs were for 3 cuts of its faces together."]}}